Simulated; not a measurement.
{"formula": "KPbO2", "space_group": "P-1", "property": "band gap under pressure", "method": {"name": "r²SCAN, from cells of slightly less and more volume with the shape and atoms relaxed, at 0 K", "program": "dft", "known_error": "In our tests of r²SCAN on nine mostly stiff crystals without moments, the gap's dE/d ln V was on average 1.0 eV from the measured one and its dE/dP 7 meV per GPa, though a soft crystal's error per GPa can be many times that."}, "notes": ["The slopes leave out spin–orbit coupling, which can change them.", "The remaining notes are on the crystal's structure and ground state.", "A measured crystal that otherwise matches it is reported with a distortion to a lower symmetry, which the calculated one lacks.", "The gap in r²SCAN is typically 20 to 30% too narrow, by our tests."], "caution": "Some of these results are doubtful; see the notes after them.", "values": {"gap_slope_with_pressure_meV_per_GPa": 6.5, "gap_slope_with_log_volume_eV": -0.22, "least_direct_gap_slope_with_log_volume_eV": 1.82, "hydrostatic_bulk_modulus_GPa": 33.1}, "structure": {"cell": {"a": 6.463, "b": 6.992, "c": 7.503, "alpha": 117.31, "beta": 94.05, "gamma": 104.98}, "sites": [["K", "2i", 0.0231, 0.2467, 0.2468], ["K", "2i", 0.4682, 0.7486, 0.4943], ["Pb", "2i", 0.0616, 0.2676, 0.7564], ["Pb", "2i", 0.4912, 0.7593, 0.999], ["O", "2i", 0.2768, 0.5277, 0.6971], ["O", "2i", 0.2857, 0.4761, 0.0667], ["O", "2i", 0.2896, 0.0692, 0.7066], ["O", "2i", 0.3116, 0.0091, 0.0972]], "relaxed_in": "r²SCAN", "starting_structure": "a measured one from the Crystallography Open Database"}, "ground_state": {"method": "r²SCAN", "program": "dft", "energy_above_hull_meV_per_atom": 0, "band_gap_eV": 1.89, "band_gap_with_spin_orbit_eV": 1.91, "magnetic_order": "none"}, "notes_on_the_results": {"notes": ["With 2% less and more volume (steps of 0.02 in ln V), and the shape and atoms relaxed, the pressure changes by +0.72 and −0.61 GPa, which is a bulk modulus of 33.1 GPa. Each 1% of volume changes a by 0.48%, b by 0.13% and c by 0.24%, and the angles too.", "The r²SCAN gap changes by +6 meV when squeezed and by −3 meV when stretched, so dE/d ln V is −0.22 eV and dE/dP is 6.5 meV per GPa. The two sides differ, so that slope is rough.", "The least direct gap changes by −37 meV when squeezed and by +35 meV when stretched, so its dE/d ln V is 1.82 eV and its dE/dP is −54.9 meV per GPa.", "A slope of under 1 eV in the volume is within the method's error, so even its sign is unsure.", "The remaining notes are on the crystal's structure and ground state.", "The crystal's relaxation began in space group P-1 with 32 atoms in the primitive cell, and ended within 0.03 Å of a smaller cell in that group."]}, "run_times": {"this_property": ["r²SCAN relaxation in a fixed cell, 9 runs (16 atoms, 150 k-points): from 10 s (1 step) to 27 s (6 steps) on 16 vCPUs, summing to 3.4 min.", "r²SCAN single point with band energies, 3 runs (16 atoms, 36 k-points): from 8 s (bands at 84 k-points) to 8 s (bands at 38 k-points) on 16 vCPUs, summing to 24 s.", "Together these used 60 vCPU-minutes."]}}